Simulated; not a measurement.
{"formula": "Ba(PF6)2", "space_group": "P1", "property": "band gap", "method": {"name": "HSE06, without phonons or spin–orbit coupling, but for the values that name the coupling", "program": "dft"}, "notes": ["Coordinates of k are in the reciprocal axes of the conventional cell."], "caution": "The crystal's structure or ground state is in some doubt; see the notes after the results.", "structure": {"cell": {"a": 4.882, "b": 5.212, "c": 9.228, "alpha": 76.11, "beta": 74.83, "gamma": 61.99}, "sites": [["Ba", "1a", 0, 0, 0], ["P", "1a", 0.3052, 0.31, 0.2643], ["P", "1a", 0.3079, 0.4551, 0.7344], ["F", "1a", -0.031, 0.5045, 0.206], ["F", "1a", 0.0322, 0.5308, 0.8964], ["F", "1a", 0.0827, 0.7476, 0.6496], ["F", "1a", 0.1663, 0.1443, 0.4027], ["F", "1a", 0.2491, 0.5617, 0.3493], ["F", "1a", 0.1457, 0.2701, 0.7053], ["F", "1a", 0.459, 0.6256, 0.7912], ["F", "1a", 0.3771, 1.0622, 0.1544], ["F", "1a", 0.4601, 0.4747, 0.1029], ["F", "1a", 0.5193, 0.1521, 0.8441], ["F", "1a", 0.5766, 0.3668, 0.5955], ["F", "1a", 0.6604, 0.1162, 0.2947]], "relaxed_in": "r²SCAN+rVV10", "starting_structure": "a guess, made by putting other elements into another crystal's structure, and relaxing or resizing it with learned potentials"}, "values": {"band_gap_eV": 10.04, "gap_type": "indirect, but nearly direct", "valence_top_at": "zone-boundary point k = (0, 0.5, 0.5)", "conduction_bottom_at": "Γ", "least_direct_gap_eV": 10.07, "least_direct_gap_at": "Γ", "band_gap_with_spin_orbit_eV": 10.04}, "ground_state": {"method": "r²SCAN+rVV10", "program": "dft", "energy_above_hull_meV_per_atom": 0, "band_gap_eV": 8.48, "magnetic_order": "none"}, "notes_on_the_results": {"notes": ["Spin–orbit coupling doesn't change the gap in r²SCAN on this structure, and so is taken not to change HSE06's.", "The remaining notes are on the crystal's structure and ground state.", "The crystal's relaxation moved far from the starting structure.", "Learned potentials relaxed some other structures of this formula and put them higher, and DFT didn't calculate them, so one may still be lower."], "on_the_method": {"known_error": "In our tests on 19 halides to which it gave over 6 eV, HSE06 was 2 eV narrower than the measured gap on average."}}, "run_times": {"this_property": ["HSE06 single point with band energies (15 atoms, 24 k-points, bands at 4 k-points): 13 s on 16 vCPUs (AMD EPYC).", "r²SCAN single point (15 atoms, 60 k-points): 20 s on 4 vCPUs (AMD EPYC).", "r²SCAN single point (15 atoms, 192 k-points): 15 s on 16 vCPUs (AMD EPYC).", "r²SCAN single point with band energies (15 atoms, 60 k-points, bands at 176 k-points): 19 s on 16 vCPUs (AMD EPYC).", "r²SCAN single point with band energies (15 atoms, 60 k-points, bands at 14 k-points): 19 s on 4 vCPUs (AMD EPYC).", "r²SCAN+SOC single point with band energies (15 atoms, 60 k-points, with a search for the band edges over many further k-points): 46 s on 16 vCPUs (AMD EPYC).", "Together these used 27 vCPU-minutes.", "Of these, the runs added for a study of the band edges with spin–orbit coupling (methods run: r²SCAN, r²SCAN+SOC) used 24 vCPU-minutes.", "A calculation may also rest on runs that weren't added for it."]}}